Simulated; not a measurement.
{"material": "amorphous SiO₂/largely crystalline HfO₂ with an oxide layer of 75% Ra and 25% Y", "family": "dipole layers between amorphous silica and largely crystalline hafnia", "design": {"dopant": "Ra", "codopant": "Y", "share": 25}, "added_cations_1e14_per_cm2": {"Ra": 5.44, "Y": 1.81}, "method": "Learned potentials made this structure. NEP89 quenched the two films, and PET-MAD relaxed them, and then, with every mass set to 25 u, melted the middle of the stack at 5000 K, held it at 3200 K for 4.5 ps, cooled it to 1400 K in 9 ps and then to 100 K, and relaxed it. r²SCAN at 500 eV (PAW, Γ point, dipole correction) then relaxed it for up to 12 steps, towards 0.12 eV/Å. Atoms tagged 0 stayed where the potentials put them, and those tagged 2 moved as one body. The undoped stacks' and crystalline oxides' values were calculated beforehand in the DFT code, with the same PAW files. A threshold shift is the vacuum step of a blank, which is the same stack with a layer of HfO₂, less this stack's.", "check_against_measurements": "This method missed its check: for six elements, differences between mean shifts were 0.32 V off, where 0.25 was allowed and predicting no change gives 0.44. That supports a large change's direction, and not its size. The other quantities are unchecked. No measured shift was compared for Ra. Measured with Y alone, in other stacks: −0.14 V for 0.1 nm of its oxide, and −0.22 V for 0.7 nm (Zheng et al., IEEE Transactions on Electron Devices, 2022).", "limits": "There is no silicon channel, gate metal or fixed charge, and the layer was put at the interface by hand. The potentials have no explicit long-range electrostatics. PET-MAD's energies favour large dipoles more than r²SCAN's do, so it probably exaggerates differences between layers. The slab's free faces can set its gap. The melt's height is fixed by an assumed volume for each oxide, which the added thickness mostly repeats.", "note": "This is one small glass. Its step scatters from glass to glass by 0.6 to 1.2 V, depending on the layer, so only the mean of many is a prediction. A state's shares are as the DFT code divides it among the atoms, and another division would give other shares.", "zero_of_the_shifts": "The blank only adds HfO₂ to HfO₂, which should shift nothing, yet its vacuum step lies 0.26 ± 0.05 V from that of the stack with no layer, for an unknown cause. So the zero of these shifts is unsure by about that much, and those from the blank were mostly more negative than the measured ones.", "threshold_shift_of_all_cells_V": {"mean": -0.952, "standard_error": 0.089, "cells": 128, "mean_from_the_stack_with_no_layer": -0.687}, "r2SCAN": {"vacuum_step_hafnia_less_silica_eV": 0.329, "slab_gap_eV": 2.957, "highest_filled_state_shares": {"Si": 0.0, "O": 0.93, "Hf": 0.04, "Ra": 0.04, "Y": 0.0}, "lowest_empty_state_shares": {"Si": 0.18, "O": 0.64, "Hf": 0.02, "Ra": 0.13, "Y": 0.03}, "threshold_shift_V": -1.802, "largest_force_left_eV_per_angstrom": 0.069, "dopants": {"Ra": {"effective_coordination_number": 5.64, "oxygen_bond_angstrom": 2.776, "share_of_its_oxygens_on_Si": 0.37, "share_of_its_oxygens_on_Hf": 0.7}, "Y": {"effective_coordination_number": 4.02, "oxygen_bond_angstrom": 2.214, "share_of_its_oxygens_on_Si": 0.57, "share_of_its_oxygens_on_Hf": 0.43}}, "Si_O_Si_bridges": 43, "oxygens_on_one_Si": 10, "O_O_bonds": 0}, "structure_from_the_learned_potentials": {"cell_angstrom": [10.5, 10.5, 30.0], "elements": "Si Si O O O O O Si O O Si O O O Si O O O Si O O Si Si O O O O Si O O O O Si O Si O Si O Si O O O O O Si O Si Si Si O O Si Si O O O O O O Si O O O O O Si O Si Si O Si O O O O Hf O Hf Hf Hf O O O O O O Hf Hf Hf O O O Hf Hf Hf O O O O O Hf O O O O Hf Hf O O Hf O Hf O O O Hf Hf O O O Hf Hf O O Hf O Hf Hf O Hf O Hf O O O O O O O O O O O O Ra O O Ra O Y O Ra Ra Ra O Ra O O O O Y", "tags": "00011101010000001100100100011011000111101101111110000000010110110001011022212212211211211212211211212222111122221212121212111122212211111111222211111111111111111", "positions_angstrom": [[7.484, 8.54, 6.327], [7.099, 0.85, 6.315], [1.597, 6.34, 5.984], [5.611, 1.153, 12.179], [4.965, 8.929, 14.007], [7.834, 9.874, 11.581], [4.735, 9.194, 8.993], [0.265, 10.35, 13.217], [6.748, 2.186, 5.449], [1.643, 0.643, 13.578], [2.865, 2.581, 6.452], [6.34, 3.605, 7.56], [8.898, 7.745, 6.374], [1.711, 3.65, 6.015], [1.023, 4.974, 6.626], [5.766, 0.5, 7.215], [3.819, 4.51, 9.59], [8.819, 3.525, 13.534], [5.43, 6.338, 6.09], [4.28, 2.982, 5.812], [5.154, 4.032, 11.878], [6.027, 9.98, 8.466], [9.657, 0.68, 8.146], [7.875, 1.965, 11.505], [5.428, 6.012, 7.706], [2.886, 7.628, 7.941], [1.308, 4.886, 8.228], [5.964, 9.309, 15.231], [1.487, 6.284, 10.507], [9.919, 5.189, 6.434], [6.481, 0.447, 9.704], [10.326, 2.642, 11.665], [6.574, 5.019, 8.342], [10.076, 2.051, 8.94], [5.82, 3.424, 6.019], [1.672, 3.131, 10.211], [6.924, 0.667, 11.234], [0.166, 9.041, 14.142], [2.567, 7.233, 11.273], [6.456, 7.503, 5.661], [3.981, 2.107, 10.512], [10.016, 4.63, 9.971], [7.07, 8.876, 7.875], [0.009, 10.064, 11.639], [4.827, 5.11, 10.667], [6.317, 5.173, 9.958], [9.035, 2.251, 12.612], [4.599, 2.467, 11.962], [9.272, 9.376, 10.804], [3.097, 2.569, 8.051], [2.08, 8.963, 5.855], [1.762, 10.338, 6.686], [2.645, 7.499, 6.337], [8.332, 1.097, 7.335], [2.472, 10.2, 8.129], [7.482, 9.965, 5.515], [10.321, 6.966, 8.385], [2.685, 8.589, 10.383], [4.007, 6.961, 5.647], [0.527, 5.807, 9.316], [7.425, 8.637, 15.178], [2.395, 1.121, 5.931], [9.363, 10.077, 9.31], [2.153, 7.46, 12.798], [0.201, 0.15, 7.015], [9.241, 6.435, 7.264], [7.943, 5.784, 7.955], [0.077, 3.061, 10.102], [3.154, 8.936, 8.863], [9.298, 7.806, 10.876], [3.11, 3.063, 9.535], [5.884, 4.93, 5.363], [5.489, 4.158, 22.621], [5.491, 7.658, 22.614], [8.017, 0.664, 22.815], [4.498, 3.665, 20.766], [8.014, 7.662, 22.812], [4.233, 0.658, 24.198], [4.593, 7.3, 20.807], [9.482, 4.16, 24.21], [2.763, 7.655, 22.805], [10.448, 5.086, 18.024], [2.954, 2.366, 20.874], [0.242, 0.671, 22.617], [8.703, 1.175, 20.003], [6.629, 6.278, 20.883], [4.234, 4.156, 24.204], [8.376, 7.205, 16.144], [6.712, 0.737, 20.012], [5.522, 2.41, 24.578], [1.681, 5.21, 14.319], [0.238, 4.158, 22.627], [9.483, 7.661, 24.199], [4.828, 0.318, 17.405], [3.537, 7.714, 17.55], [3.083, 2.404, 24.633], [3.409, 1.081, 16.138], [4.662, 1.158, 19.282], [0.274, 9.413, 24.561], [3.213, 9.731, 18.217], [1.651, 9.409, 23.094], [0.24, 7.657, 22.616], [2.767, 0.661, 22.808], [3.084, 9.406, 24.619], [2.07, 7.009, 18.694], [7.979, 7.648, 20.136], [6.084, 5.578, 17.965], [4.807, 4.221, 18.925], [8.333, 5.916, 24.632], [9.486, 0.662, 24.202], [5.493, 0.668, 22.619], [1.647, 2.408, 23.107], [2.431, 7.739, 15.784], [5.522, 9.409, 24.566], [7.752, 7.112, 18.191], [6.899, 5.91, 23.103], [10.289, 10.497, 20.43], [8.014, 4.161, 22.824], [7.073, 9.38, 20.888], [3.084, 5.911, 24.63], [3.003, 0.281, 20.198], [6.901, 9.413, 23.102], [6.742, 0.453, 18.073], [7.424, 4.199, 18.28], [0.098, 6.934, 18.64], [10.213, 7.794, 16.831], [4.231, 7.655, 24.193], [1.646, 5.905, 23.106], [8.335, 9.412, 24.63], [0.967, 7.128, 14.566], [0.273, 5.913, 24.578], [6.898, 2.412, 23.109], [1.51, 9.585, 21.04], [3.658, 5.58, 20.974], [4.096, 9.225, 20.772], [4.267, 5.896, 16.821], [5.079, 7.243, 18.88], [9.527, 6.448, 20.323], [6.429, 2.558, 20.959], [9.646, 8.884, 19.479], [8.335, 2.411, 24.637], [5.522, 5.91, 24.57], [0.274, 2.408, 24.58], [2.763, 4.157, 22.821], [9.034, 3.864, 20.162], [0.706, 2.662, 15.842], [1.082, 0.918, 19.278], [8.399, 5.969, 12.268], [9.573, 1.015, 13.549], [3.862, 0.429, 14.145], [4.098, 6.445, 11.26], [8.56, 3.303, 16.227], [4.395, 6.24, 14.297], [2.347, 4.01, 17.708], [6.995, 5.732, 16.022], [0.901, 0.034, 16.747], [3.608, 2.483, 13.222], [5.857, 0.432, 15.362], [5.147, 8.87, 16.618], [9.525, 6.438, 14.638], [1.308, 3.076, 13.934]]}, "structure_after_r2SCAN": {"cell_angstrom": [10.5, 10.5, 30.0], "elements": "Si Si O O O O O Si O O Si O O O Si O O O Si O O Si Si O O O O Si O O O O Si O Si O Si O Si O O O O O Si O Si Si Si O O Si Si O O O O O O Si O O O O O Si O Si Si O Si O O O O Hf O Hf Hf Hf O O O O O O Hf Hf Hf O O O Hf Hf Hf O O O O O Hf O O O O Hf Hf O O Hf O Hf O O O Hf Hf O O O Hf Hf O O Hf O Hf Hf O Hf O Hf O O O O O O O O O O O O Ra O O Ra O Y O Ra Ra Ra O Ra O O O O Y", "tags": "00011101010000001100100100011011000111101101111110000000010110110001011022212212211211211212211211212222111122221212121212111122212211111111222211111111111111111", "positions_angstrom": [[7.484, 8.54, 6.327], [7.099, 0.85, 6.315], [1.597, 6.34, 5.984], [5.699, 1.131, 12.131], [5.027, 8.809, 13.725], [7.844, 9.78, 11.5], [4.735, 9.194, 8.993], [0.323, 10.194, 13.123], [6.748, 2.186, 5.449], [1.728, 0.462, 13.41], [2.865, 2.581, 6.452], [6.34, 3.605, 7.56], [8.898, 7.745, 6.374], [1.711, 3.65, 6.015], [1.023, 4.974, 6.626], [5.766, 0.5, 7.215], [3.844, 4.476, 9.548], [8.749, 3.375, 13.478], [5.43, 6.338, 6.09], [4.28, 2.982, 5.812], [5.158, 4.0, 11.85], [6.027, 9.98, 8.466], [9.657, 0.68, 8.146], [7.986, 1.865, 11.385], [5.428, 6.012, 7.706], [2.886, 7.628, 7.941], [1.308, 4.886, 8.228], [6.029, 9.056, 14.979], [1.53, 6.252, 10.463], [9.919, 5.189, 6.434], [6.5, 0.45, 9.664], [10.383, 2.591, 11.654], [6.574, 5.019, 8.342], [10.076, 2.051, 8.94], [5.82, 3.424, 6.019], [1.697, 3.114, 10.198], [6.986, 0.606, 11.19], [0.203, 8.916, 14.084], [2.591, 7.201, 11.256], [6.456, 7.503, 5.661], [4.012, 2.068, 10.493], [10.024, 4.604, 9.971], [7.07, 8.876, 7.875], [0.036, 9.872, 11.552], [4.83, 5.076, 10.641], [6.325, 5.147, 9.946], [9.082, 2.135, 12.568], [4.653, 2.408, 11.946], [9.264, 9.252, 10.731], [3.097, 2.569, 8.051], [2.08, 8.963, 5.855], [1.762, 10.338, 6.686], [2.645, 7.499, 6.337], [8.332, 1.097, 7.335], [2.472, 10.2, 8.129], [7.482, 9.965, 5.515], [10.321, 6.966, 8.385], [2.693, 8.572, 10.372], [4.007, 6.961, 5.647], [0.514, 5.799, 9.329], [7.45, 8.306, 14.87], [2.395, 1.121, 5.931], [9.37, 10.038, 9.259], [2.181, 7.352, 12.768], [0.201, 0.15, 7.015], [9.241, 6.435, 7.264], [7.943, 5.784, 7.955], [0.101, 3.044, 10.11], [3.154, 8.936, 8.863], [9.224, 7.681, 10.732], [3.134, 3.034, 9.544], [5.884, 4.93, 5.363], [5.622, 3.797, 22.431], [5.624, 7.298, 22.424], [8.149, 0.304, 22.625], [4.64, 3.31, 20.556], [8.146, 7.302, 22.622], [4.365, 0.297, 24.008], [4.734, 6.954, 20.623], [9.615, 3.8, 24.02], [2.895, 7.294, 22.615], [10.533, 4.72, 17.828], [3.09, 2.025, 20.675], [0.375, 0.31, 22.427], [8.85, 0.84, 19.877], [6.772, 5.953, 20.666], [4.367, 3.795, 24.014], [8.392, 6.902, 15.897], [6.879, 0.385, 19.855], [5.655, 2.049, 24.388], [1.746, 5.062, 14.32], [0.371, 3.798, 22.437], [9.615, 7.301, 24.009], [4.999, -0.02, 17.255], [3.622, 7.404, 17.395], [3.216, 2.043, 24.443], [3.588, 0.876, 16.065], [4.845, 0.792, 19.138], [0.407, 9.052, 24.371], [3.376, 9.412, 18.059], [1.784, 9.048, 22.904], [0.373, 7.296, 22.426], [2.899, 0.3, 22.618], [3.216, 9.045, 24.429], [2.143, 6.69, 18.495], [8.098, 7.315, 19.884], [6.146, 5.262, 17.748], [4.888, 3.883, 18.722], [8.466, 5.556, 24.442], [9.619, 0.301, 24.011], [5.626, 0.308, 22.429], [1.78, 2.048, 22.917], [2.513, 7.633, 15.674], [5.655, 9.048, 24.376], [7.895, 6.807, 17.94], [7.031, 5.55, 22.913], [10.433, 10.132, 20.197], [8.147, 3.801, 22.634], [7.226, 9.024, 20.709], [3.217, 5.55, 24.439], [3.138, -0.074, 20.002], [7.034, 9.052, 22.912], [6.922, 0.03, 17.924], [7.467, 3.904, 18.081], [0.186, 6.566, 18.385], [10.362, 7.362, 16.5], [4.364, 7.295, 24.003], [1.779, 5.545, 22.916], [8.468, 9.051, 24.44], [0.959, 6.953, 14.567], [0.406, 5.552, 24.388], [7.031, 2.051, 22.919], [1.635, 9.236, 20.853], [3.809, 5.24, 20.81], [4.216, 8.87, 20.602], [4.318, 5.601, 16.669], [5.228, 6.962, 18.691], [9.649, 6.149, 20.092], [6.561, 2.215, 20.77], [9.79, 8.564, 19.172], [8.468, 2.05, 24.447], [5.655, 5.549, 24.38], [0.407, 2.047, 24.39], [2.896, 3.796, 22.631], [9.134, 3.545, 20.021], [0.847, 2.351, 15.645], [1.229, 0.559, 19.078], [8.278, 5.832, 12.209], [9.63, 0.866, 13.436], [3.926, 0.268, 14.061], [4.13, 6.425, 11.2], [8.723, 2.953, 16.15], [4.407, 6.084, 14.19], [2.453, 3.636, 17.493], [7.015, 5.468, 15.788], [1.077, -0.314, 16.552], [3.68, 2.378, 13.207], [5.986, 0.164, 15.229], [5.228, 8.539, 16.344], [9.534, 6.224, 14.369], [1.396, 2.94, 13.822]]}, "run_times": ["melt and quench of 2 cells with the learned potential PET-MAD, 64 runs (161 atoms): 4,298 to 8,013 s each on 4 vCPUs (AMD EPYC).", "r²SCAN relaxation, 128 runs (161 atoms): 317 to 2,439 s each on 16 vCPUs (AMD EPYC, Intel Xeon).", "HSE06 single point, 4 runs (161 atoms): 705 to 939 s each on 16 vCPUs (AMD EPYC, Intel Xeon)."]}